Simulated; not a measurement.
{"series": "Knocking atoms off bare Mo(100), then modified (added S: 8 in the cell, or 10.1 per nm²), along the normal", "what_changes": "the kicked atoms", "about": "These values are gathered from the members' own records, and the series may have further members that aren't given here. A pair of members is compared in the methods that have both. The methods disagree on it if two put it in opposite orders, each by more than any stated margin, and it's otherwise too close to tell if one is within that margin. Signs are counted likewise. A percentage is null where the mean size is within the margin. Agreement between methods doesn't show that they're right.", "quantities": [{"quantity": "the least kick that takes it off, in eV", "methods_and_checks": ["Molecular dynamics in r²SCAN in VASP, on few k-points, with each threshold found to within 3%. Where surfaces are compared, each has one site, chosen for its few bonds to the host, and beside a foreign atom if any is. It needn't be the easiest site. A group's atoms all get the same velocity, and the threshold for a recoil of just one of them could be quite different. A sample was searched again in other functionals. Three thresholds in r²SCAN were checked against electron-beam damage. A threshold's largest part is the energy to free an atom, which was checked by 24 elements' cohesive energies, without zero-point or spin–orbit terms. In r²SCAN those are a mean of 0.36 eV (6%) off, and the differences between elements 0.51 eV (25%), of which 94% have the right sign. The three thresholds meet the marks that were set beforehand, but those differences miss theirs, of 20%, so a comparison between elemental solids is rough."], "members": [{"member": "Mo from atom 24, with 13 bonds to Mo and S", "note": "It probably has to squeeze past another atom.", "r²SCAN": 10.8}, {"member": "S from atom 26, with 4 bonds to Mo", "r²SCAN": 5.53}]}, {"quantity": "the frozen removal energy, in eV", "methods_and_checks": ["In VASP, on few k-points. The energy to take the kicked atoms far away with every atom frozen, theirs and the slab's, as single points on the r²SCAN structure. The slab and the free atoms are each neutral, and each the lowest that a few starting spins led to. The other methods start from r²SCAN's electronic states, and only rVV10 has long-range dispersion. Nothing relaxes, so it's more than a desorption energy. It can't be measured."], "members": [{"member": "Mo from atom 24, with 13 bonds to Mo and S", "r²SCAN": 7.3, "r²SCAN+rVV10": 7.72, "PBEsol": 9.06, "RPBE": 6.96}, {"member": "S from atom 26, with 4 bonds to Mo", "r²SCAN": 5.4, "r²SCAN+rVV10": 5.64, "PBEsol": 6.1, "RPBE": 4.89}], "agreement": {"margin": 0.1, "all methods": {"on_each_member's_sign": {"agree": 2, "disagree": 0}, "on_each_pair's_order": {"agree": 1, "disagree": 0}}, "r²SCAN+rVV10 against r²SCAN": {"on_each_member's_sign": {"agree": 2, "disagree": 0}, "on_each_pair's_order": {"agree": 1, "disagree": 0}, "mean_difference": 0.33, "mean_absolute_difference_as_percent_of_the_mean_size": 5.2, "mean_absolute_difference_in_changes_between_members_as_percent_of_their_mean_size": 9.5}, "PBEsol against r²SCAN": {"on_each_member's_sign": {"agree": 2, "disagree": 0}, "on_each_pair's_order": {"agree": 1, "disagree": 0}, "mean_difference": 1.23, "mean_absolute_difference_as_percent_of_the_mean_size": 19.4, "mean_absolute_difference_in_changes_between_members_as_percent_of_their_mean_size": 55.8}, "RPBE against r²SCAN": {"on_each_member's_sign": {"agree": 2, "disagree": 0}, "on_each_pair's_order": {"agree": 1, "disagree": 0}, "mean_difference": -0.425, "mean_absolute_difference_as_percent_of_the_mean_size": 6.7, "mean_absolute_difference_in_changes_between_members_as_percent_of_their_mean_size": 8.9}}}]}